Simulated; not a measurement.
{"formula": "Ga2AlVO6", "space_group": "C2/c", "property": "surface energy and band edges", "of": {"face": "(1 1 0)", "termination": "O, with V at 0.47 Å beneath it as cut"}, "method": {"name": "r²SCAN+U (U = 1 eV on V) on a slab, with HSE06 for the band edges that are marked so", "program": "dft", "known_error": "Magnets with a gap are untested, and on ten faces of other crystals ionisation energies were on average 0.8 eV too low in r²SCAN and 0.4 eV off in HSE06, and up to 1.7 and 1.1 too low. No slab in those tests had a U."}, "notes": ["The slab was started in the crystal's magnetic order, and no other was tried at the face.", "The band edges are the crystal's own, and leave out the face's states in the gap.", "The moments are sizes, for each element's outermost atoms, however deep those lie. Each is within a sphere whose radius is about 0.4 of its atom's shortest bond, so a change in that bond at the face changes the value by that alone.", "The cut breaks 12.3 V–O (2.06 to 2.08 Å) and 6.1 Al–O (1.97 Å) bonds per nm², for the two new faces together.", "The slab is bare and stoichiometric. A learned potential (PET-OMat) chose its cut and starting positions, from which r²SCAN+U relaxed it, with its middle held. A reconstruction may have been missed.", "The remaining notes are on the crystal's structure and ground state.", "In our tests on oxides, the gap in r²SCAN with a U missed measured ones by 0.5 eV on average, and was about as often too wide as too narrow.", "r²SCAN+U can choose the wrong magnetic order, or give one to a crystal that really has none."], "caution": "Some of these results are doubtful; see the notes after them.", "values": {"surface_energy_J_per_m2": 1.32, "ionisation_energy_eV": 5.85, "electron_affinity_eV": 4.03, "ionisation_energy_hse06_eV": 6.66, "electron_affinity_hse06_eV": 3.31, "gap_at_face_eV": 1.17, "filled_surface_states_above_valence_top_eV": 0.65, "tensile_surface_stress_averaged_over_directions_N_per_m": 0.8, "outer_atoms_move_out_from_slab_middle_A": {"O": -0.03}, "moment_within_spheres_of_topmost_atoms_μB": {"V": 1.37}, "their_moment_within_spheres_in_the_crystal_μB": {"V": 1.49}}, "structure": {"cell": {"a": 9.393, "b": 8.611, "c": 5.131, "beta": 97.61}, "sites": [["Ga", "8f", 0.1886, 0.0963, 0.2981], ["Al", "4e", 0, 0.7685, 0.25], ["V", "4e", 0, 0.4091, 0.25], ["O", "8f", 0.1057, 0.2517, 0.089], ["O", "8f", 0.1121, 0.4044, 0.6277], ["O", "8f", 0.129, 0.0879, 0.6292]], "relaxed_in": "r²SCAN+U (U = 1 eV on V)", "starting_structure": "a calculated one from the Alexandria database", "slab": {"atoms": 60, "thickness_A": 19.0, "surface_cell": {"a": 5.13, "b": 6.37, "gamma": 84.4}}}, "ground_state": {"method": "r²SCAN+U", "program": "dft", "energy_above_hull_meV_per_atom": 0, "magnetic_order": "antiferromagnetic"}, "notes_on_the_results": {"notes": ["In HSE06 the crystal and the slab may have their open shells in different states, so its band edges are less sure.", "The surface stress isn't converged with thickness: a thinner slab gives 0.5 N/m.", "In the slab's middle, the orbitals that have a U started from the crystal's own filling. Near its faces they went on from a thinner slab's, which had started from that too. The free atoms were slightly shaken. Some or all of the outer V ions ended in another filling than the crystal's. The outer ions' other fillings weren't searched, and one may lie lower."]}, "run_times": {"this_property": ["The learned potential PET-OMat, first guess at the structure, which DFT may not use (20 atoms): 7 s on 4 vCPUs (Intel Xeon).", "The learned potential PET-OMat, screening and relaxations of candidate slabs, 4 runs: from 81 s (at most 96 atoms, 1 face) to 8.9 min (at most 200 atoms, 4 faces) on 16 vCPUs (AMD EPYC), summing to 20 min.", "r²SCAN+U relaxation in a fixed cell, 10 runs (spin-polarised): from 26 s (20 atoms, 4×4×4 k-mesh, 5 steps) to 7.1 min (100 atoms, 15 k-points, cell with vacuum, 6 steps) on 16 vCPUs, summing to 17 min.", "r²SCAN+U single point (20 atoms, 4×4×4 k-mesh, spin-polarised): 39 s on 4 vCPUs (Intel Xeon).", "r²SCAN+U single point, 12 runs (spin-polarised): from 9 s (20 atoms, 72 k-points) to 2.5 min (100 atoms, 24 k-points, cell with vacuum) on 16 vCPUs (AMD EPYC), summing to 10 min.", "r²SCAN+U single point with band energies, 3 runs (spin-polarised, cell with vacuum): from 2.0 min (60 atoms, 16 k-points, bands at 29 k-points) to 6.7 min (100 atoms, 24 k-points, bands at 29 k-points) on 16 vCPUs (AMD EPYC), summing to 12 min.", "r²SCAN+U single point with band energies (20 atoms, 32 k-points, bands at 1 k-point, spin-polarised): 16 s on 4 vCPUs (Intel Xeon).", "HSE06 single point (20 atoms, 32 k-points, spin-polarised): 48 s on 16 vCPUs (AMD EPYC).", "HSE06 single point, 3 runs (spin-polarised, cell with vacuum): from 29 min (40 atoms, 6 k-points) to 80 min (60 atoms, 8 k-points) on 16 vCPUs (AMD EPYC), summing to 2.4 h.", "Together these used 55 vCPU-hours.", "These runs were for 3 cuts of its faces together."]}}